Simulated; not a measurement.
{"formula": "Rb2Ce2S5", "space_group": "Cmce", "property": "effective masses", "method": {"name": "r²SCAN+rVV10 without spin–orbit coupling or phonons, as the bare bands' conductivity masses, averaged over each edge's carriers at 300 K", "program": "The DFT code and BoltzTraP2 26.3.1"}, "notes": ["A carrier's mass is the harmonic mean over directions.", "The distance to the next band is the least at one k-point, among the states within 0.1 eV of the edge.", "A density-of-states mass gives the effective density of states at 300 K, and can lie under the conductivity mass where a band isn't parabolic.", "Values are capped at 50 mₑ. A heavier mass is only rough, and the interpolation's noise can make it far too light.", "Coordinates of k are in the reciprocal axes of the conventional cell.", "The remaining notes are on the crystal's structure and ground state.", "r²SCAN leaves the 4f electron of trivalent Ce at the Fermi level, which can make an insulator a metal. A partly filled 4f shell has several states in r²SCAN, and a calculation can end in one that is up to 0.1 eV per atom above the lowest."], "caution": "Some of these results are doubtful; see the notes after them.", "structure": {"cell": {"a": 15.874, "b": 7.718, "c": 7.724}, "sites": [["Rb", "8d", 0.2073, 0, 0], ["Ce", "8f", 0, 0.1657, 0.3347], ["S", "4a", 0, 0, 0], ["S", "16g", 0.1086, 0.1444, 0.6442]], "relaxed_in": "r²SCAN+rVV10", "starting_structure": "a calculated one from the Alexandria database"}, "values": {"electron_mass_mₑ": 21, "electron_masses_by_direction_mₑ": {"along c": 14, "along b": 14, "along a": "over 50"}, "electron_density_of_states_mass_mₑ": 13, "effective_density_of_conduction_states_at_300_K_per_cm3": 1.1e+21, "conduction_bottom_at": "zone-boundary point k = (1, 0, 0)", "distance_to_the_next_conduction_band_eV": 0.0, "hole_mass_mₑ": 1.7, "hole_masses_by_direction_mₑ": {"along c": 1.1, "along b": 1.2, "along a": "over 50"}, "hole_density_of_states_mass_mₑ": 5.3, "effective_density_of_valence_states_at_300_K_per_cm3": 3e+20, "valence_top_at": "Γ", "distance_to_the_next_valence_band_eV": 0.0}, "ground_state": {"method": "r²SCAN+rVV10", "program": "dft", "energy_above_hull_meV_per_atom": 34, "magnetic_order": "none"}, "notes_on_the_results": {"notes": ["The conduction band comes within 0.02 eV of its bottom at Γ too.", "Electrons, whose edge lies at the zone-boundary point k = (1, 0, 0): 13.7 mₑ along c, 13.8 along b and 2300 along a, with a harmonic mean of 20.6. Their band comes within 0.02 eV of that edge at Γ, where the gap counts as direct. Their density-of-states mass, with all bands and valleys, is 12.5 mₑ. At the edge's own wavevector, the next band lies 0.07 eV higher. Among the states within 0.1 eV of the edge, that vertical distance falls to zero.", "Holes, whose edge lies at Γ: 1.14 mₑ along c, 1.16 along b and 140 along a, with a harmonic mean of 1.72. Their density-of-states mass, with all bands and valleys, is 5.28 mₑ. Two bands meet at the edge, to within 5 meV.", "The gap of these bands, 0.71 eV, is well under HSE06's with spin–orbit coupling, 1.30, so their edges may be other states than the real ones, or have other shapes.", "The conduction band may be cerium's 4f, which r²SCAN misplaces.", "The remaining notes are on the crystal's structure and ground state.", "At its size, the gap in r²SCAN+rVV10 is typically 20 to 40% too narrow, by our tests, and can be under half the real one.", "Its Ce comes out tetravalent, with no moment, which is doubtful in a compound without N, O, F or Cl: in our tests Ce was trivalent in all 30 such compounds that had a gap and a measured structure, though most of their formulas ask for that. So the real crystal, if it exists, may have moments on Ce, and then a narrower gap or none, whatever the method's usual error."], "on_the_method": {"known_error": "We have no test on bands as narrow as its electrons', whose masses depend strongly on the functional, and whose real carriers often hop as small polarons."}}, "run_times": {"this_property": ["r²SCAN+rVV10 single point with band energies, 6 runs (18 atoms, 48 k-points): from 8 s (bands at 36 k-points) to 75 s (bands at 320 k-points) on 16 vCPUs, summing to 4.5 min.", "BoltzTraP2, band interpolation and Boltzmann transport (18 atoms, 28 bands, 717 irreducible k-points): 28 s on 4 vCPUs (AMD EPYC).", "Together these used 73 vCPU-minutes."]}}